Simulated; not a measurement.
{"material": "amorphous C₅₈H₄₂ at 1.698 g/cm³", "family": "covalent amorphous films", "design": {"base": "C", "second": "H", "second_percent": 42, "third": null, "third_percent": 0, "fourth": null, "fourth_percent": 0, "packing": 69}, "nominal_atomic_percent": {"C": 58.0, "H": 42.0}, "method": "One cell of this glass, which learned potentials quenched from the melt and DFT then relaxed. One cell's values scatter about the glass's. Springs hindered gas molecules from forming while it was hot, and where there is Si they also hinder any O from bonding to C or H. The density is an input. So fast a quench leaves far more dangling bonds than a real film has, and the composition may really crystallise or unmix. VASP then calculated the cells in r²SCAN+rVV10 at one k-point, without spin. A cell counts as relaxed if no force is over 0.15 eV/Å. A learned potential proposes how the ions follow a strain or a field, and directions in which it slides are pinned. That can leave one cell's modulus a fifth too high. The moduli are Voigt's averages, an upper bound. Neighbours are counted within 0.4 Å of the sum of their covalent radii but not across four-membered rings, and their means are over the atoms other than hydrogen. The mean bond length averages each kind of bond's median, and leaves out bonds to hydrogen. The formation energy is from the elements' crystals and molecules, whose runs had their own cutoff and k-meshes, with no correction. The electrons' responses are plain r²SCAN's. The spectrum is of independent electrons on a finer mesh, with the empty bands raised by HSE06's shift. The index is at 633 nm, from ε∞ in a finite field, with that spectrum's dispersion. A defect's absorption can pull a cell's index below √ε∞.", "check_against_measurements": {"summary": "Against measurements on deposited films, at their measured densities, this method's mean error, and its root-mean-square error in a change, were: Young's modulus 15% high and 31% (9 cases, and 4 with no value); index 31% high and 76% (10 cases, and 7 with no value); dielectric constant κ 4% low and 23% (13 cases, and 1 with no value). Over amorphous materials of all sorts, they were 1% high and 2% for 50 bond lengths, and 1% high and 13% for 53 coordination numbers. The index did no better than predicting no change. No formation energy or thermal conductivity was compared.", "properties": {"Young's modulus": {"bar": "missed, with an error in a change of 31%, against a bar of 22% and 143% for predicting no change", "least_change_taken_as_resolved": "37%"}, "dielectric constant κ": {"bar": "missed, with an error in a change of 23%, against a bar of 15% and 40% for predicting no change", "least_change_taken_as_resolved": "27%"}, "mean bond length": {"bar": "missed, with an error in a change of 2.7% among films, against a bar of 2% and 22% for predicting no change", "least_change_taken_as_resolved": "4%"}, "mean coordination number": {"bar": "missed, with an error in a change of 13% (15% among films), against a bar of 10% and 69% for predicting no change", "least_change_taken_as_resolved": "17%"}}, "failed": {"refractive index": "an error in a change of 76%, against a bar of 3.5% and 18% for predicting no change"}}, "atoms_in_the_cell": {"C": 83, "H": 60}, "density_g_per_cm3": 1.698, "youngs_modulus_gpa": 106.992, "mean_coordination": 3.422, "mean_bond_length_angstrom": 1.49, "formation_energy_ev_per_atom": 0.128, "pressure_gpa": 1.449, "bulk_modulus_gpa": 82.687, "shear_modulus_gpa": 41.653, "failures": [], "structure_from_the_learned_potential": {"cubic_cell_side_angstrom": 10.112, "positions_angstrom": {"C": [[1.761, 5.178, 8.173], [9.131, 3.834, 5.931], [9.497, 2.246, 3.944], [1.438, 3.291, 9.525], [3.489, 5.835, 10.076], [9.98, 1.011, 3.474], [5.541, 1.183, 8.004], [5.41, 4.937, 3.155], [6.944, 4.542, 3.462], [8.305, 5.459, 9.96], [9.091, 2.451, 5.259], [8.391, 3.781, 7.293], [6.362, 3.812, 9.682], [8.54, 4.951, 5.166], [9.767, 8.552, 9.029], [0.624, 7.781, 5.072], [1.248, 5.427, 5.727], [4.538, 2.469, 0.431], [1.235, 3.161, 6.993], [6.82, 5.238, 9.748], [5.709, 7.129, 1.322], [4.888, 5.495, 4.481], [4.578, 6.763, 7.008], [7.367, 5.855, 2.893], [2.318, 5.253, 4.66], [7.483, 2.58, 7.613], [1.196, 7.368, 7.416], [8.935, 8.557, 0.029], [5.868, 6.539, 6.463], [4.837, 0.087, 0.754], [9.198, 5.947, 4.468], [6.028, 2.292, 7.02], [7.751, 3.475, 2.628], [0.074, 10.068, 4.396], [0.803, 8.239, 2.71], [0.765, 7.589, 8.797], [7.539, 0.284, 9.346], [8.431, 0.348, 8.236], [10.03, 9.356, 6.754], [7.102, 4.743, 4.956], [5.82, 5.813, 0.653], [0.391, 6.358, 4.941], [9.048, 1.345, 6.123], [4.668, 1.502, 5.054], [0.996, 2.083, 10.057], [1.964, 3.678, 8.13], [4.562, 5.087, 0.285], [0.389, 2.093, 1.211], [0.484, 8.72, 4.073], [8.418, 6.549, 3.374], [5.458, 9.876, 7.5], [3.364, 1.523, 5.783], [1.255, 6.862, 9.831], [6.395, 1.297, 9.329], [9.296, 3.371, 2.991], [3.448, 6.269, 6.396], [4.433, 1.191, 3.631], [7.856, 9.451, 0.18], [6.089, 5.971, 2.168], [1.424, 4.44, 0.198], [0.666, 8.177, 6.453], [3.675, 10.024, 1.657], [5.975, 5.739, 5.316], [5.275, 1.264, 0.253], [9.76, 0.17, 5.749], [5.859, 1.824, 5.591], [3.572, 5.712, 5.058], [0.658, 4.008, 5.976], [7.168, 2.104, 2.457], [0.119, 0.842, 1.993], [2.005, 6.121, 6.971], [4.028, 0.018, 3.141], [8.339, 1.391, 7.33], [3.892, 8.898, 3.972], [7.09, 7.166, 7.044], [5.064, 3.7, 0.07], [9.441, 9.479, 8.026], [2.064, 5.625, 9.613], [6.953, 9.059, 4.116], [7.128, 2.65, 9.17], [5.168, 3.548, 7.183], [0.104, 3.307, 1.824], [0.721, 4.465, 1.382]], "H": [[6.897, 9.392, 3.082], [6.497, 8.08, 4.205], [2.847, 8.671, 4.179], [9.571, 4.293, 3.472], [1.11, 1.149, 9.515], [6.531, 5.696, 8.794], [6.138, 2.179, 2.164], [0.577, 5.382, 1.94], [9.157, 3.746, 8.072], [7.989, 9.007, 4.427], [4.472, 2.035, 2.953], [5.771, 4.433, 7.309], [1.038, 2.1, 6.927], [0.66, 5.225, 8.19], [4.561, 3.485, 8.07], [4.503, 7.264, 7.965], [0.954, 7.095, 0.724], [3.017, 3.386, 8.099], [6.52, 7.824, 1.206], [4.394, 8.994, 4.93], [8.869, 4.534, 9.9], [6.747, 1.752, 4.985], [4.535, 1.461, 8.308], [4.573, 9.717, 6.892], [0.057, 8.486, 1.972], [2.762, 2.351, 5.398], [7.422, 7.988, 6.405], [7.739, 3.91, 1.631], [8.722, 6.147, 9.232], [6.808, 3.839, 5.48], [7.939, 6.484, 7.065], [2.903, 0.649, 1.428], [6.326, 9.602, 6.912], [3.45, 1.637, 6.855], [6.933, 7.57, 8.044], [5.394, 9.197, 8.348], [0.945, 7.163, 2.75], [5.352, 9.307, 0.444], [4.737, 7.58, 1.43], [7.69, 1.593, 1.65], [8.097, 2.613, 9.686], [8.66, 7.528, 3.004], [9.059, 7.801, 0.785], [3.565, 2.436, 0.899], [2.116, 4.687, 3.762], [9.394, 0.291, 1.558], [7.288, 9.416, 1.097], [3.666, 6.897, 0.094], [7.237, 1.471, 3.331], [7.866, 4.717, 7.439], [1.74, 8.658, 2.355], [8.501, 5.863, 0.836], [0.861, 3.497, 5.028], [4.759, 4.222, 2.657], [3.24, 9.045, 1.45], [2.783, 0.622, 5.573], [4.304, 8.023, 3.47], [0.979, 0.204, 1.832], [6.424, 9.769, 4.736], [4.528, 3.72, 6.325]]}}, "structure_relaxed_by_dft": {"cubic_cell_side_angstrom": 10.112, "positions_angstrom": {"C": [[1.809, 5.136, 8.21], [9.131, 3.808, 5.927], [9.47, 2.202, 3.941], [1.457, 3.265, 9.56], [3.512, 5.832, 10.107], [9.987, 0.965, 3.482], [5.5, 1.201, 8.0], [5.422, 5.013, 3.136], [6.956, 4.572, 3.487], [8.342, 5.446, 9.942], [9.07, 2.431, 5.25], [8.379, 3.764, 7.281], [6.375, 3.803, 9.691], [8.604, 5.001, 5.175], [9.738, 8.506, 9.035], [0.714, 7.736, 5.08], [1.272, 5.339, 5.831], [4.516, 2.476, 0.432], [1.187, 3.104, 7.081], [6.85, 5.237, 9.736], [5.758, 7.151, 1.283], [4.842, 5.584, 4.46], [4.556, 6.8, 6.981], [7.428, 5.869, 2.89], [2.118, 5.421, 4.567], [7.466, 2.566, 7.601], [1.142, 7.293, 7.43], [8.917, 8.539, 0.043], [5.844, 6.61, 6.446], [4.834, 0.081, 0.758], [9.316, 5.911, 4.437], [5.998, 2.31, 7.013], [7.728, 3.486, 2.635], [0.108, 10.031, 4.405], [0.91, 8.219, 2.723], [0.737, 7.54, 8.809], [7.513, 0.261, 9.342], [8.397, 0.308, 8.226], [9.992, 9.298, 6.748], [7.109, 4.813, 4.96], [5.864, 5.825, 0.643], [0.687, 6.254, 4.808], [9.031, 1.312, 6.115], [4.614, 1.537, 5.043], [1.007, 2.058, 10.079], [1.987, 3.62, 8.181], [4.596, 5.09, 0.31], [0.381, 2.06, 1.225], [0.575, 8.685, 4.094], [8.517, 6.536, 3.35], [5.373, 9.892, 7.497], [3.308, 1.524, 5.781], [1.261, 6.838, 9.854], [6.372, 1.29, 9.323], [9.276, 3.332, 2.994], [3.42, 6.292, 6.356], [4.357, 1.234, 3.616], [7.846, 9.45, 0.197], [6.143, 6.007, 2.159], [1.433, 4.421, 0.237], [0.616, 8.101, 6.454], [3.653, 10.017, 1.645], [5.959, 5.816, 5.297], [5.256, 1.258, 0.244], [9.745, 0.127, 5.744], [5.811, 1.858, 5.574], [3.514, 5.832, 5.003], [0.658, 3.946, 6.015], [7.112, 2.124, 2.454], [0.101, 0.807, 1.994], [2.004, 6.063, 6.999], [3.999, 0.04, 3.128], [8.313, 1.36, 7.314], [3.976, 8.914, 3.963], [7.073, 7.204, 7.075], [5.084, 3.7, 0.109], [9.41, 9.435, 8.022], [2.086, 5.599, 9.651], [6.995, 9.129, 4.011], [7.13, 2.634, 9.158], [5.178, 3.596, 7.186], [0.09, 3.272, 1.837], [0.717, 4.438, 1.411]], "H": [[6.549, 9.365, 3.045], [6.711, 8.121, 4.299], [2.955, 8.602, 4.195], [9.561, 4.235, 3.498], [1.127, 1.124, 9.53], [6.563, 5.702, 8.782], [6.061, 2.21, 2.225], [0.561, 5.355, 1.969], [9.142, 3.733, 8.066], [8.075, 9.208, 3.955], [4.329, 2.094, 2.948], [5.815, 4.466, 7.248], [0.952, 2.047, 7.052], [0.707, 5.17, 8.239], [4.603, 3.588, 8.102], [4.467, 7.272, 7.956], [0.981, 7.088, 0.752], [3.042, 3.285, 8.138], [6.573, 7.838, 1.136], [4.497, 9.05, 4.91], [8.887, 4.506, 9.907], [6.687, 1.828, 4.942], [4.502, 1.503, 8.315], [4.471, 9.749, 6.904], [0.152, 8.446, 1.985], [2.653, 2.286, 5.343], [7.445, 8.018, 6.443], [7.721, 3.935, 1.637], [8.761, 6.101, 9.182], [6.819, 3.934, 5.53], [7.908, 6.502, 7.129], [2.87, 0.623, 1.381], [6.226, 9.587, 6.896], [3.384, 1.707, 6.848], [6.886, 7.615, 8.069], [5.3, 9.22, 8.356], [1.092, 7.147, 2.745], [5.386, 9.305, 0.503], [4.781, 7.596, 1.4], [7.595, 1.632, 1.606], [8.104, 2.59, 9.674], [8.768, 7.515, 2.975], [9.05, 7.803, 0.823], [3.552, 2.446, 0.924], [2.028, 4.611, 3.847], [9.337, 0.294, 1.58], [7.299, 9.439, 1.13], [3.689, 6.901, 0.098], [7.226, 1.465, 3.309], [7.834, 4.695, 7.417], [1.833, 8.679, 2.38], [8.552, 5.879, 0.805], [0.906, 3.457, 5.065], [4.776, 4.291, 2.634], [3.245, 9.019, 1.45], [2.79, 0.57, 5.623], [4.446, 8.073, 3.447], [0.933, 0.142, 1.797], [6.62, 9.843, 4.739], [4.496, 3.759, 6.353]]}}, "run_times": ["melt and quenches on learned NEPs in LAMMPS, and an anneal on PET-MAD-S 1.6, 6 runs (142 to 143 atoms): 7,592 to 14,676 s each on 4 vCPUs (AMD EPYC).", "r²SCAN+rVV10 relaxation in VASP, 6 runs (142 to 143 atoms): 475 to 2,748 s each on 16 vCPUs (AMD EPYC).", "r²SCAN response to a field in VASP, 2 runs (143 atoms): 2,166 to 2,307 s each on 16 vCPUs (AMD EPYC).", "r²SCAN+rVV10 force constants in VASP, 2 runs (143 atoms): 531 to 1,433 s each on 16 vCPUs (AMD EPYC).", "r²SCAN+rVV10 elastic constants in VASP, 6 runs (142 to 143 atoms): 767 to 1,698 s each on 16 vCPUs (AMD EPYC, Intel Xeon).", "HSE06 levels in VASP, 4 runs (143 atoms): 94 to 474 s each on 16 vCPUs (AMD EPYC).", "r²SCAN optical spectrum in VASP, 4 runs (143 atoms): 269 to 478 s each on 16 vCPUs (AMD EPYC, Intel Xeon).", "r²SCAN response to a field in VASP, with no result, 2 runs: 68 to 83 s each on 16 vCPUs (AMD EPYC)."]}